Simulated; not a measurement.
{"formula": "CuTi2O2(PO4)2", "space_group": "P2_1/c", "property": "Bader charges", "method": {"name": "r²SCAN, with Bader's analysis of the density", "program": "our DFT code", "known_error": "In our tests on over 100 crystals, our DFT code's and VASP's mean charges of an element differed by 0.01 e in the median, and by about 0.3 e at most, in perchlorates, where our DFT code's match a calculation with all the electrons."}, "notes": ["Sites are numbered by element in the order of the structure's list, and are given only where an element's atoms differ by 0.05 e or more.", "A Bader charge is not an oxidation state: in a salt it's usually smaller, and in an alloy it also counts how the atoms share the space.", "Our own script averages the atoms' charges, and gives any maximum of the density on a bond between two like atoms of a non-metal or metalloid to those atoms.", "The remaining notes are on the crystal's structure and ground state.", "r²SCAN can choose the wrong magnetic order, or give one to a crystal that really has none."], "caution": "The crystal's structure or ground state is in some doubt; see the notes after the results.", "values": {"mean_charges_e": {"Cu": 1.31, "Ti": 2.38, "P": 3.91, "O": -1.39}, "charges_of_unlike_sites_e": {"O1": -1.5, "O2": -1.46, "O3": -1.07, "O4": -1.45, "O5": -1.46}, "mean_basin_volumes_Å3": {"Cu": 9.9, "Ti": 7.2, "P": 2.7, "O": 14.6}}, "structure": {"cell": {"a": 7.055, "b": 7.845, "c": 7.281, "beta": 119.11}, "sites": [["Cu", "2a", 0, 0, 0], ["Ti", "4e", 0.2626, 0.2184, 0.4644], ["P", "4e", 0.2502, 0.5977, 0.2521], ["O", "4e", 0.0565, 0.7122, 0.1221], ["O", "4e", 0.1843, 0.029, 0.8755], ["O", "4e", 0.2248, 0.1474, 0.2222], ["O", "4e", 0.3126, 0.0096, 0.6142], ["O", "4e", 0.4413, 0.7075, 0.4032]], "relaxed_in": "r²SCAN", "starting_structure": "a calculated one from the Materials Project"}, "ground_state": {"method": "r²SCAN", "program": "our DFT code", "energy_above_hull_meV_per_atom": 0, "magnetic_order": "ferromagnetic", "kind_of_order_is_decided_in_this_method": false}, "notes_on_the_results": {"notes": ["The remaining notes are on the crystal's structure and ground state.", "The magnetic order is undecided, since the lowest states are too close to rank with confidence.", "The gap depends on the order: in r²SCAN and on the same k-points, another state, with opposed spins and no net moment, has a gap that is 0.16 eV wider.", "Without a U, the gap in r²SCAN of a compound with moments on an open d shell can be several times too narrow."]}, "run_times": {"this_property": ["Our DFT code, r²SCAN single point with Bader charges (30 atoms, 144 k-points, spin-polarised): 65 s on 16 vCPUs (AMD EPYC)."]}}